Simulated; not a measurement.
{"formula": "CuMn2Ti3(PO4)6", "space_group": "P1", "property": "effective masses", "method": {"name": "r²SCAN+U without spin–orbit coupling or phonons, as the bare bands' conductivity masses, averaged over each edge's carriers at 300 K", "program": "The DFT code and BoltzTraP2 26.3.1"}, "notes": ["A carrier's mass is the harmonic mean over directions.", "The distance to the next band is the least at one k-point, among the states within 0.1 eV of the edge.", "A density-of-states mass is that of one band with both spins which would hold as many carriers.", "The moments are held in their order, which a real crystal may have lost at 300 K. Another order, even of nearly the same energy, can halve or double a heavy mass.", "Values are capped at 50 mₑ. A heavier mass is only rough, and the interpolation's noise can make it far too light.", "These masses can depend strongly on the U, and with the same U two codes differed by a quarter in one of our tests. Real carriers in such a crystal may hop as small polarons, which are left out.", "Coordinates of k are in the reciprocal axes of the conventional cell.", "The remaining notes are on the crystal's structure and ground state.", "r²SCAN binds monovalent Cu in oxides too weakly against divalent Cu and the metal, by about 0.1 eV for each Cu atom in our test against measurement. So it makes Cu₂O unstable against CuO and Cu, though the real one is stable.", "r²SCAN+U can choose the wrong magnetic order, or give one to a crystal that really has none."], "caution": "Some of these results are doubtful; see the notes after them.", "structure": {"cell": {"a": 8.507, "b": 8.524, "c": 8.535, "alpha": 90.73, "beta": 119.28, "gamma": 119.36}, "sites": [["Cu", "1a", 0, 0, 0], ["Mn", "1a", 0.2892, 0.8671, 0.1492], ["Mn", "1a", 0.2957, 0.3633, 0.6538], ["Ti", "1a", 0.003, 0.5063, 0.5082], ["Ti", "1a", 0.5832, 0.7177, 0.2967], ["Ti", "1a", 0.5917, 0.2149, 0.8017], ["P", "1a", 0.087, 0.9079, 0.6942], ["P", "1a", 0.0984, 0.4041, 0.9086], ["P", "1a", 0.5023, 0.8104, 0.6088], ["P", "1a", 0.5083, 0.3204, 0.4087], ["P", "1a", 0.7939, 0.6072, 0.11], ["P", "1a", 0.7998, 0.1077, 0.1955], ["O", "1a", 0.1067, 0.9102, 0.8817], ["O", "1a", 0.1097, 0.7505, 0.6425], ["O", "1a", 0.1289, 0.4382, 0.7436], ["O", "1a", 0.1307, 0.2519, 0.9613], ["O", "1a", 0.2675, 0.5994, 0.0722], ["O", "1a", 0.2699, 0.1013, 0.7144], ["O", "1a", 0.3004, 0.6166, 0.5671], ["O", "1a", 0.3535, 0.1336, 0.2492], ["O", "1a", 0.4716, 0.303, 0.57], ["O", "1a", 0.4788, 0.8101, 0.4164], ["O", "1a", 0.4923, 0.979, 0.6608], ["O", "1a", 0.4933, 0.4856, 0.3492], ["O", "1a", 0.6149, 0.9429, 0.2045], ["O", "1a", 0.6178, 0.445, 0.9156], ["O", "1a", 0.6708, 0.6705, 0.1476], ["O", "1a", 0.6796, 0.1706, 0.0342], ["O", "1a", 0.7, 0.8234, 0.7606], ["O", "1a", 0.7437, 0.3808, 0.4934], ["O", "1a", 0.8676, 0.8666, 0.5285], ["O", "1a", 0.87, 0.3545, 0.8478], ["O", "1a", 0.8817, 0.5271, 0.2668], ["O", "1a", 0.9288, 0.0567, 0.1628], ["O", "1a", 0.9607, 0.2686, 0.3912], ["O", "1a", 0.9847, 0.765, 0.1124]], "relaxed_in": "r²SCAN+U (U = 1.7 eV on Mn and 1.4 eV on Ti)", "starting_structure": "a calculated one from the Materials Project"}, "values": {"electron_mass_mₑ": 24, "electron_masses_by_direction_mₑ": {"at 10° from [011]": 12, "at 22° from [110]": 31, "at 21° from [1−11]": "over 50"}, "electron_density_of_states_mass_mₑ": 7.4, "effective_density_of_conduction_states_at_300_K_per_cm3": 5.1e+20, "conduction_bottom_at": "zone-boundary point k = (0, 0.5, −0.5)", "distance_to_the_next_conduction_band_of_its_spin_eV": 0.44, "distance_to_the_conduction_bottom_of_the_other_spin_eV": 0.48, "hole_mass_mₑ": 49, "hole_masses_by_direction_mₑ": {"at 13° from the normal to the bc plane": 26, "at 13° from [01−1]": "over 50", "at 14° from [1−1−1]": "over 50"}, "hole_density_of_states_mass_mₑ": 11, "effective_density_of_valence_states_at_300_K_per_cm3": 9.3e+20, "valence_top_at": "zone-boundary point k = (0.5, −0.5, 0)", "distance_to_the_next_valence_band_of_its_spin_eV": 0.83, "distance_to_the_valence_top_of_the_other_spin_eV": 0.65}, "ground_state": {"method": "r²SCAN+U", "program": "dft", "energy_above_hull_meV_per_atom": 28, "magnetic_order": "ferrimagnetic", "kind_of_order_is_decided_in_this_method": false}, "notes_on_the_results": {"notes": ["Electrons, whose edge lies at the zone-boundary point k = (0, 0.5, −0.5): 11.8 mₑ at 10° from [011], 31.0 at 22° from [110] and 98 at 21° from [1−11], with a harmonic mean of 23.6. Their density-of-states mass, that of one band with both spins which would hold as many carriers as all their valleys do, is 7.44 mₑ. At the edge's own wavevector, the next band of its spin lies 0.54 eV higher. Among the states within 0.1 eV of the edge, that vertical distance falls to about 0.44 eV. The other spin's edge lies about 0.48 eV higher.", "Holes, whose edge lies at the zone-boundary point k = (0.5, −0.5, 0): 25.6 mₑ at 13° from the normal to the bc plane, 64 at 13° from [01−1] and 150 at 14° from [1−1−1], with a harmonic mean of 48.8. Their density-of-states mass, that of one band with both spins which would hold as many carriers as all their valleys do, is 11.1 mₑ. At the edge's own wavevector, the next band of its spin lies 0.86 eV lower. Among the states within 0.1 eV of the edge, that vertical distance falls to about 0.83 eV. The other spin's edge lies about 0.65 eV lower.", "HSE06 puts the conduction bottom at Γ, so the electrons' masses may differ from these.", "The gap of these bands, 1.00 eV, is well under HSE06's, 3.39, but HSE06 can overstate the gaps of such compounds, so either may be the nearer.", "The remaining notes are on the crystal's structure and ground state.", "The crystal's relaxation began in space group R3 with 36 atoms in the primitive cell, and didn't keep that symmetry.", "The magnetic order is undecided, since the lowest states are too close to rank with confidence.", "The crystal has moments on Cu, which has no U, and in our tests on such compounds the gap in r²SCAN+U was typically a third of HSE06's."], "on_the_method": {"known_error": "We have no test on magnets or on bands as narrow as its electrons' and holes', whose masses depend strongly on the functional and the U, and whose real carriers often hop as small polarons."}}, "run_times": {"this_property": ["r²SCAN+U single point with band energies, 4 runs (36 atoms, 108 k-points, spin-polarised): from 2.4 min (bands at 63 k-points) to 6.8 min (bands at 320 k-points) on 16 vCPUs (AMD EPYC), summing to 19 min.", "BoltzTraP2, band interpolation and Boltzmann transport (36 atoms, 4 bands, 193 irreducible k-points): 2 s on 4 vCPUs (Intel Xeon).", "Together these used 5.0 vCPU-hours."]}}